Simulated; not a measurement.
{"formula": "Li2PO2N", "space_group": "Cmc2_1", "property": "band gap", "method": {"name": "HSE06, without phonons or spin–orbit coupling, but for the values that name the coupling", "program": "dft"}, "notes": ["HSE06's band edges were sought on its k-mesh, at points where the ground state's bands lie at or near their edges, and where its own levels pointed to a narrower gap. So a place that symmetry doesn't fix is usually taken from those bands, and is only rough.", "Coordinates of k are in the reciprocal axes of the conventional cell."], "values": {"band_gap_eV": 7.57, "gap_type": "indirect", "valence_top_at": "near k = (0, 0, 0.29)", "conduction_bottom_at": "Γ", "least_direct_gap_eV": 7.61, "least_direct_gap_at": "Γ", "band_gap_with_spin_orbit_eV": 7.57}, "structure": {"cell": {"a": 9.015, "b": 5.385, "c": 4.701}, "sites": [["Li", "8b", 0.1663, 0.1585, 0], ["P", "4a", 0, 0.3448, 0.4982], ["O", "8b", 0.1397, 0.1932, 0.4161], ["N", "4a", 0, 0.385, 0.8425]], "relaxed_in": "r²SCAN", "starting_structure": "a calculated one from the Materials Project"}, "ground_state": {"method": "r²SCAN", "program": "dft", "energy_above_hull_meV_per_atom": 0, "band_gap_eV": 6.53, "magnetic_order": "none"}, "notes_on_the_results": {"notes": ["Spin–orbit coupling doesn't change the gap in r²SCAN on this structure, and so is taken not to change HSE06's."], "on_the_method": {"known_error": "In our tests on 19 crystals other than halides to which it gave over 6 eV, HSE06 missed the measured gap, mostly an edge of absorption, by 0.65 eV on average, and was usually too narrow."}}, "run_times": {"this_property": ["HSE06 single point with band energies (12 atoms, 48 k-points, bands at 2 k-points): 11 s on 16 vCPUs (AMD EPYC).", "r²SCAN+SOC single point with band energies (12 atoms, 96 k-points, with a search for the band edges): 33 s on 16 vCPUs (AMD EPYC).", "Together these used 12 vCPU-minutes.", "Of these, the runs added for a study of the band edges with spin–orbit coupling used 8.8 vCPU-minutes."]}}